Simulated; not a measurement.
{"formula": "C10H6O4", "space_group": "Fdd2", "property": "Bader charges", "method": {"name": "r²SCAN+rVV10, with Bader's analysis of the density", "program": "our DFT code", "known_error": "In our tests on over 100 crystals, our DFT code's and VASP's mean charges of an element differed by 0.01 e in the median, and by about 0.3 e at most, in perchlorates, where our DFT code's match a calculation with all the electrons."}, "notes": ["Sites are numbered by element in the order of the structure's list, and are given only where an element's atoms differ by 0.05 e or more.", "A Bader charge is not an oxidation state: in a salt it's usually smaller, and in an alloy it also counts how the atoms share the space.", "Our own script averages the atoms' charges, and gives any maximum of the density on a bond between two like atoms of a non-metal or metalloid to those atoms.", "The remaining notes are on the crystal's structure and ground state.", "In a crystal of molecules, the gap in r²SCAN+rVV10 was typically 35 to 45% narrower than by G₀W₀ in our tests."], "values": {"mean_charges_e": {"C": 0.38, "H": 0.14, "O": -1.16}, "charges_of_unlike_sites_e": {"C1": 1.01, "C2": 0.01, "C3": 0.41, "C4": 0.47, "C5": -0.01}, "mean_basin_volumes_Å3": {"C": 9.6, "H": 5.9, "O": 15.7}}, "structure": {"cell": {"a": 14.665, "b": 29.849, "c": 3.541}, "sites": [["C", "16b", 0.0014, 0.0256, 0], ["C", "16b", 0.0357, 0.1782, 0.5906], ["C", "16b", 0.0799, 0.4521, 0.6219], ["C", "16b", 0.0873, 0.1426, 0.4733], ["C", "16b", 0.0891, 0.2167, 0.5269], ["H", "16b", 0.0324, 0.3234, 0.205], ["H", "16b", 0.0757, 0.1069, 0.473], ["H", "16b", 0.0723, 0.2511, 0.5884], ["O", "16b", 0.0692, 0.0451, 0.8772], ["O", "16b", 0.0814, 0.4063, 0.5911]], "relaxed_in": "r²SCAN+rVV10", "starting_structure": "a measured one from the Crystallography Open Database"}, "ground_state": {"method": "r²SCAN+rVV10", "program": "our DFT code", "energy_above_hull_meV_per_atom": 351, "magnetic_order": "none"}, "notes_on_the_results": {"notes": ["The remaining notes are on the crystal's structure and ground state.", "Its volume ends 10% smaller and its cell's c ends 6% shorter than in the measured structure from which it began. The calculation leaves out thermal and zero-point expansion."]}, "run_times": {"this_property": ["Our DFT code, r²SCAN+rVV10 single point with Bader charges (40 atoms, 192 k-points): 50 s on 16 vCPUs (Intel Xeon)."]}}